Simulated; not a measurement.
{"formula": "Mn2AlSi", "space_group": "I4/mmm", "property": "magnetocrystalline anisotropy and orbital moments", "method": {"name": "r²SCAN with spin–orbit coupling, in the projected form, by second variation, summed by tetrahedra", "program": "dft", "known_error": "On 20 ferromagnetic metals in our tests, given their measured structures and orders, it had the measured easy direction for 16 and the anisotropy constant within a factor of two for 10, but another order can reverse its sign. r²SCAN has no unique form for spins that can tilt. On 60 random magnets with small cells, in the DFT code but with smearing, older PAW data and coarser k-meshes, the spin–orbit part in its multicollinear form, which we trust less, differed from the projected form's by a median of 21%, and had the other sign for 6. In the projected form, second variation came within 10% of self-consistent runs for 56 of the 58 of those that had both."}, "notes": ["These values belong to the calculated collinear order, which may well not be the real one, and another order would have others.", "The anisotropy is for 0 K, and includes the dipolar energy. We haven't tested the orbital moments against measurements.", "The remaining notes are on the crystal's structure and ground state.", "r²SCAN can give a metal moments that are too large, or that the real one lacks, and can choose the wrong order."], "values": {"anisotropy_constant_MJ_per_m3": -0.0058, "anisotropy_energy_meV_per_magnetic_atom": -0.0009, "easy_plane_at_right_angles_to": "c", "direction_is_clear_of_the_k_point_error": false, "orbital_moments_μB": {"spins along c": {"Mn": 0.017}, "spins along a": {"Mn": 0.013}}}, "structure": {"cell": {"a": 3.781, "c": 7.2}, "sites": [["Mn", "4d", 0, 0.5, 0.25], ["Al", "2a", 0, 0, 0], ["Si", "2b", 0, 0, 0.5]], "relaxed_in": "r²SCAN", "starting_structure": "a calculated one from the Alexandria database"}, "ground_state": {"method": "r²SCAN", "program": "dft", "energy_above_hull_meV_per_atom": 33, "magnetic_order": "antiferromagnetic"}, "notes_on_the_results": {"notes": ["In the calculated order, spins are parallel out to 2.67 Å, and opposed in all of the Mn–Mn pairs at 3.60 Å and in none at 3.78 Å. The real crystal's pattern can be another.", "Spin–orbit coupling is added to the collinear state by second variation. In r²SCAN the spin moments within atomic spheres are Mn ±2.99 μB.", "The spins come out lying in the plane at right angles to c. Along c they cost 0.0009 meV per magnetic atom more, so K = −0.0058 MJ/m³, to within about 0.0058 from the k-points and how they are summed. K is too near its error, so which direction is easier isn't settled.", "In meV per magnetic atom, the energy along a less that along c is made of +0.161 from spin–orbit coupling in second variation with smearing, +0.001 from removing the smearing and −0.163 from the dipolar fields between the atoms (without a sample's shape). Half the change in each element's spin–orbit energy is Mn +0.160, Al −0.001, Si +0.000. That splits what two elements cause together equally between them, and would add up to the first part if second order were exact.", "Orbital moments are means over a site's atoms, projected on orthogonalised (Löwdin) atomic orbitals, in second variation, and positive where parallel to the atom's spin.", "The dipolar part is summed over the spin density of the run without spin–orbit coupling. It leaves out each atom's field on itself, taking an atom to be all the points that lie nearest to it. With touching spheres as the atoms, it would be −0.162 meV per magnetic atom, in place of −0.163.", "In its projected form, r²SCAN sees the spin density only along the direction that is being tested, so a tilt of the spins away from that direction has no exchange field.", "The finest k-mesh has 3,456 points. The directions' energies are summed on it by tetrahedra, which have no smearing but converge more slowly with the k-mesh. The density, the spin and orbital moments and the elements' shares have a Gaussian smearing of 0.1 eV. The PAW data and the cutoff, of 528 eV, are the defaults of the DFT code."]}, "run_times": {"this_property": ["r²SCAN single point (8 atoms, 432 k-points, spin-polarised): 7 s on 4 vCPUs (Intel Xeon).", "NumPy and SciPy, dipolar sum over the spin density: 2 s on 4 vCPUs (Intel Xeon).", "r²SCAN single point with force-theorem magnetic anisotropy, continued from the converged state (8 atoms, 432 k-points, 3,456-point k-mesh for the non-self-consistent bands, spin-polarised): 90 s on 4 vCPUs (Intel Xeon).", "Together these used 6.6 vCPU-minutes."]}}